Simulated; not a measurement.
{"formula": "Sc3Pd2Al3", "space_group": "P-62m", "property": "electric field gradients and quadrupole couplings", "method": {"name": "r²SCAN", "program": "our DFT code", "known_error": "In our tests on 74 crystals, 83 quadrupole couplings of various elements lay typically 10% from the measured ones, and within 25% four times in five, though small ones can be far off."}, "notes": ["The gradients are for atoms at rest. Vzz is the tensor's principal value of largest size. A coupling is the size of eQVzz/h, for the isotope's tabulated quadrupole moment Q (Stone, IAEA, INDC(NDS)-0833, 2021).", "The gradient at Pd is what is left of large parts that cancel. In our repeats of gradients over 0.3 × 10²¹ V/m² that passed our other checks, our DFT code's and VASP's sizes differed by over a quarter at 3 of 36 sites of Pd and 12 of 55 of Pt."], "caution": "Some of these results are doubtful; see the notes after them.", "structure": {"cell": {"a": 7.121, "c": 3.367}, "sites": [["Sc", "3f", 0.4135, 0, 0], ["Pd", "2d", "1/3", "2/3", 0.5], ["Al", "3g", 0.7705, 0, 0.5]], "relaxed_in": "r²SCAN", "starting_structure": "a calculated one from the Alexandria database"}, "values": {"sites": {"Sc": {"Vzz_1e21_V_per_m2": 2.37, "asymmetry": 0.19, "isotope": "45Sc", "quadrupole_coupling_size_MHz": 12.6, "highest_NQR_line_MHz": 2.69}, "Pd": {"Vzz_1e21_V_per_m2": 11.9, "asymmetry": 0.0, "isotope": "105Pd", "quadrupole_coupling_size_MHz": 190, "highest_NQR_line_MHz": 56.9}, "Al": {"Vzz_1e21_V_per_m2": -2.0, "asymmetry": 0.89, "Vzz_axis": "at right angles to c", "isotope": "27Al", "quadrupole_coupling_size_MHz": 7.08, "highest_NQR_line_MHz": 1.91}}}, "ground_state": {"method": "r²SCAN", "program": "our DFT code", "energy_above_hull_meV_per_atom": 107, "magnetic_order": "none"}, "notes_on_the_results": {"notes": ["By Löwdin's projections, Al's p orbital along the axis of Vzz holds 0.95 electrons, and the two across it 0.77 each on average. These counts move charge from anions to cations, so they compare only between sites with like neighbours, and to about 0.03 electron. In our tests an imbalance of under 0.2 electron followed the gradient poorly.", "At Sc and Pd, a coarser mesh of k-points may change the gradient by up to a quarter, or by 0.04 × 10²¹ V/m² where it is small.", "Where the asymmetry is near 1, Vzz's sign and axis say little."]}, "run_times": {"this_property": ["Our DFT code, r²SCAN single point with electric field gradients (8 atoms, 3,456 k-points): 19 s on 16 vCPUs (Intel Xeon).", "Our DFT code, r²SCAN single point with electric field gradients (8 atoms, 1,539 k-points): 35 s on 4 vCPUs (Intel Xeon).", "Our DFT code, r²SCAN single point (8 atoms, 735 k-points): 23 s on 4 vCPUs (Intel Xeon).", "Together these used 8.9 vCPU-minutes."]}}